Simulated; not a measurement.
{"step": "MoO2I* → MoO2* + I*", "face": "Mo₅Si₃(110)", "about": "Part of a network of reactions for the thermal atomic layer deposition of Mo5Si3 on itself. The slab was cut from the crystal at rev-vdW-DF2's lattice (a = 9.661, c = 4.905 Å), and is 6.8 Å thick, with its lowest 39% of atoms held and Si outermost. In rev-vdW-DF2 it had the lowest surface energy of 18 endings of 3 low-index faces that aren't polar, each in its smallest cell, at chemical potentials midway between those of the film's equilibria with its two neighbouring solids. In rev-vdW-DF2's tests of this slab with Cl, CO and an adatom, a finer k-mesh than the energies' moved an energy of adsorption by up to 0.01 eV (0.7%), a wider cell (where the site was the same) by 0.010 eV (0.5%), and more held layers by 0.11 eV (5.8%), where the percentages are of those energies' mean size.", "method": "Plane-wave PAW DFT in our DFT code. rev-vdW-DF2 made the structures and vibrations, from starts that learned potentials proposed, and r²SCAN+rVV10, optB88-vdW and RPBE are single points on those structures. optB88-vdW is close kin to rev-vdW-DF2, so their agreement shows little, and RPBE has no dispersion, so it binds large fragments too weakly. A star marks what is adsorbed. Each fragment is alone in its cell on a clean face, where a film that grows is crowded and rough. Energies are electronic, with no zero-point energy unless they say so. The slab is Mo30Si24, with its lowest 21 atoms held, in a cell of 1.01 nm² by 22.5 Å, with a dipole correction. Its k-mesh is 2×2 shifted for structures and 3×3 for energies, which are extrapolated from a Gaussian smearing of 0.2 eV. Each energy had a search for lower electronic states. rev-vdW-DF2's also tested for a magnet, and the other methods have spin only where it found one. Wavenumbers are with the slab held still, so by the reduced mass the stretch of a bond to one of its atoms is too low, by up to about half where that atom is much the lighter. Reactants and products are each at their lowest found, and apart, from runs that aren't among those timed here. Atoms count as bonded within 1.22 times the sum of their covalent radii plus 0.1 Å, and hollows of different stacking aren't told apart.", "search": "The learned potential PET-MAD began 18 scans and 40 guesses with the bonds half made, and refined the lowest, which it also tried at 24 other places. DFT tried 1 of the lowest paths, and a lower one may exist. Moves between sites and conformers are taken to be faster than the step. One calculator jumped between all these structures, which is the likely cause of any warning on its trajectory's energy.", "known_errors": ["Against 15 barriers of small molecules on Ru, Rh, Ir and NiAl, derived from measurements (three are those of functionals that match molecular beams, one of them RPBE), the mean absolute error was 0.41 eV (46% of the mean size) in rev-vdW-DF2, 0.50 (55%) in r²SCAN+rVV10, 0.35 (39%) in optB88-vdW and 0.16 (18%) in RPBE. On average rev-vdW-DF2 put the 7 from the gas 0.56 eV (77%) too low, the 5 splittings on the surface 0.29 eV (31%) too low and the 3 recombinations 0.28 eV (22%) too high. In rev-vdW-DF2, 29 differences between them of over 0.2 eV (0.87 on average) were 58% off, and 86% had the right sign. So rev-vdW-DF2 missed our pass mark (0.2 eV and 25%, with differences under 50% off and 85% right in sign). RPBE met it. Trends between faces are barely tested. No measured case had a halogen, a precursor or a large ligand, or was on Mo or a silicide.", "In all 26 whole reactions that were checked against tabulated enthalpies (of metal halides, carbonyls and RuO₄), all four methods put the way from the gaseous precursor to the film too far uphill, by a mean 1.6 to 1.9 eV a molecule (47% to 57% of the mean size). Their spread doesn't show this error, and how it's shared among the steps is unknown.", "A random 162 steps were searched again on PET-MAD alone, about three times as hard and from another seed. In rev-vdW-DF2 its top was over 0.1 eV lower (about 14% of a typical barrier) in 24, and that much higher in 11. Only 10 of the lower ones were converged saddles that lead to the products, and those were at most 0.5 eV lower.", "As a test of the program alone, VASP made r²SCAN+rVV10 single points on the same structures for 1099 steps of smaller fragments without spin. Its barriers differed from our DFT code's by a mean 0.004 eV (0.6% of their mean size), and by at most 0.03."], "outcome": "On the lowest proposed path DFT found no saddle, and its products relaxed straight back to the reactants. The path may rise further, so the barrier is a lower bound for it. The top is no stationary point: DFT relaxed it with its reacting coordinates held where PET-MAD's path was highest, and with springs on any other bond within the adsorbate that was about to part.", "top_above_the_reactants_eV": {"rev-vdW-DF2": 0.3, "r²SCAN+rVV10": 0.37, "optB88-vdW": 0.28, "RPBE": 0.08, "range": "0.29 eV, 113% of their mean size (0.09 eV without RPBE)"}, "reaction_energy_eV": {"rev-vdW-DF2": 0.12, "r²SCAN+rVV10": 0.18, "optB88-vdW": 0.07, "RPBE": -0.18, "range": "0.36 eV, 262% of their mean size (0.11 eV without RPBE)", "signs": "differ, but only by RPBE's"}, "rates": {"about": "By transition-state theory, at kT/h over the highest in free energy of the top and the two sides, with no tunnelling, diffusion or count of equivalent paths. Where two fragments meet, a constant is per site, and is to be multiplied by both coverages. The adsorbate's atoms vibrate harmonically on a rigid slab, with imaginary modes and those under 50 cm⁻¹ raised to that, which understates the entropy of what is loosely bound.", "°C": [200, 300, 400], "forward": {"rev-vdW-DF2_zero_point_change_to_the_top_eV": -0.01, "rev-vdW-DF2_prefactor_over_the_top_at_300_°C_per_s": "1.0e+13", "log10_rate_constant_per_s": {"rev-vdW-DF2": [9.9, 10.4, 10.8], "r²SCAN+rVV10": [9.1, 9.8, 10.3], "optB88-vdW": [10.1, 10.6, 11.0], "RPBE": [12.2, 12.4, 12.5], "range": [3.1, 2.6, 2.2], "range_without_RPBE": [1.0, 0.8, 0.7]}}, "backward": {"rev-vdW-DF2_zero_point_change_to_the_top_eV": 0.0, "rev-vdW-DF2_prefactor_over_the_top_at_300_°C_per_s": "9.8e+11", "log10_rate_constant_per_s": {"rev-vdW-DF2": [10.0, 10.4, 10.6], "r²SCAN+rVV10": [9.9, 10.3, 10.5], "optB88-vdW": [9.8, 10.2, 10.4], "RPBE": [9.2, 9.7, 10.0], "range": [0.8, 0.7, 0.6], "range_without_RPBE": [0.2, 0.2, 0.2]}}}, "in_rev-vdW-DF2": {"apart": {"MoO2I*": "Mo to 3 Mo and 3 Si; I to 2 Mo; O to 2 Mo; O to 1 Si", "MoO2*": "Mo to 3 Mo and 3 Si; O to 2 Mo", "I*": "I to 2 Mo"}, "along_the_path": {"before": {"eV_against_the_top_on_the_structures_mesh": -0.01, "parting_Mo1–I2_Å": 3.41, "bonded": "Mo to 3 Mo and 3 Si; I to 2 Mo; O to 2 Mo"}, "top": {"eV_against_the_top_on_the_structures_mesh": 0.0, "parting_Mo1–I2_Å": 3.71, "bonded": "Mo to 3 Mo and 3 Si; I to 2 Mo; O to 2 Mo"}}, "at_the_top": {"bonds_to_the_slab_Å": {"Mo1–Si(s)": [2.47, 2.52, 2.65], "Mo1–Mo(s)": [2.89, 3.12, 3.32], "I2–Mo(s)": [2.81, 2.83], "O3–Mo(s)": [2.0, 2.07]}, "own_bonds_Å": {"Mo1–O3": 2.08, "Mo1–O4": 1.7}, "bader_charge_e": -0.85, "bader_charges_e": {"Mo1": 1.27, "I2": -0.28, "O3": -1.06, "O4": -0.77}, "work_function_eV": {"clean": 4.92, "with_it": 5.26}, "d_band_centre_of_the_bonded_atoms_when_clean_eV": -0.34, "largest_move_of_a_slab_atom_Å": 0.35, "wavenumbers_cm-1": "34 79 91 109 124 147 161 241 255 462 482 923", "structure_Å": "Mo1 0.00 0.00 0.92; I2 1.40 -3.38 1.52; O3 -2.02 0.08 0.44; O4 0.14 -0.12 2.61; Mo(s) 0.88 0.46 -2.04; Si(s) -0.56 -1.53 -1.00; Mo(s) 2.03 -1.97 -0.83; Mo(s) -1.65 1.50 -0.92; Si(s) 2.46 0.49 0.07; Si(s) 0.77 2.17 0.03; Mo(s) 0.17 -4.01 -0.94; Mo(s) -3.44 -0.57 -0.91"}}, "run_times": ["a search for a fragment's poses with the learned potential PET-MAD (58 atoms): 435 s on 16 vCPUs (AMD EPYC).", "a search for a step's saddles with the learned potential PET-MAD (58 atoms): 562 s on 16 vCPUs (AMD EPYC).", "rev-vdW-DF2 search for a saddle and its ends in our DFT code, with the learned potential PET-MAD choosing the steps (58 atoms): 707 s on 16 vCPUs (Intel Xeon).", "rev-vdW-DF2 relaxation of a slab in our DFT code (54 atoms): 20 s on 16 vCPUs (AMD EPYC).", "rev-vdW-DF2 single point on a slab in our DFT code, with a search for lower electronic states, 3 runs (54 to 58 atoms): 14 to 159 s each on 16 vCPUs (AMD EPYC, Intel Xeon).", "r²SCAN+rVV10 single point on a slab in our DFT code, with a search for lower electronic states, 2 runs (54 to 58 atoms): 105 to 106 s each on 16 vCPUs (AMD EPYC, Intel Xeon).", "optB88-vdW single point on a slab in our DFT code, with a search for lower electronic states, 2 runs (54 to 58 atoms): 19 to 68 s each on 16 vCPUs (AMD EPYC, Intel Xeon).", "RPBE single point on a slab in our DFT code, with a search for lower electronic states, 2 runs (54 to 58 atoms): 16 to 25 s each on 16 vCPUs (AMD EPYC).", "rev-vdW-DF2 force constants of an adsorbate by finite differences in our DFT code (58 atoms): 241 s on 16 vCPUs (AMD EPYC)."]}